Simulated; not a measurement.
{"material": "YCo₅ on ZnO(0001)", "family": "contacts to zinc oxide and gallium oxide", "design": {"semiconductor": "ZnO", "face": "(0001)", "contact": "YCo5"}, "name": "YCo₅ on ZnO(0001)", "semiconductor": "ZnO", "semiconductor_face": "(0001)", "contact": "YCo5", "contact_structure": "relaxed from COD 1524434", "contact_space_group": "P6/mmm", "spin": "collinear, started from parallel moments", "terminating_element": null, "segregated_element": null, "method": "Periodic cells of alternating semiconductor and contact, each with two interfaces and its own orientation of the contact, which takes the strain. The learned potential PET-MAD chose each cell's endings and arrangement. Our DFT code then relaxed all but the semiconductor's middle in r²SCAN (PAW, 480 eV). A barrier joins r²SCAN's Fermi level to the bulk's HSE06 band edges through the electrostatic potential in that middle, with spin–orbit coupling in the valence edge. It is the named face's, and the interface energy is the mean of that face's and the opposite one's. The interface energy is against the bulk semiconductor and the strained contact, whose strain energy is r²SCAN's, at the chemical potentials given, which are in the middle of any range that is left free, and against the pure element for any added atoms. What any stress in that crystal adds to their difference is taken out. The comparison with measurements doesn't test that strain energy. The interface energy with no reservoir has each cell at the potentials that favour it least, of those that the two crystals allow. A relaxation has settled once its forces are under 0.12 eV/Å and the next step promises under 0.03 eV, or once they are under 0.35 eV/Å and two steps have gained under 0.03 eV.", "check_against_measurements": {"summary": "This method failed its comparison with measurements on such contacts. Against published electron barriers of 28 contacts on ZnO and β-Ga₂O₃, it was 0.57 eV off (root mean square), and 0.28 eV too low on average. The difference between two contacts was 0.75 eV off, which is worse than the 0.25 eV of predicting none, as it makes barriers vary with the metal far more than measured ones do. Compounds and interface energies are unchecked. That comparison came before the search was made to favour stoichiometric faces, and a rerun of most of its cases was still worse than predicting none. The calculated gaps of ZnO and β-Ga₂O₃ are only 2.50 and 4.19 eV, against a measured 3.35 (as quoted in Allen's thesis, University of Canterbury, 2008) and 4.88 (as quoted by Mock et al., Physical Review B 96, 245205, 2017), so hole barriers are probably too low. So these values are this method's, and aren't known to be a real contact's.", "properties": {}}, "notes": ["on this polar face the barrier is rough, as the potential's slope in the semiconductor's middle is followed in a straight line to the face", "every interface is clean and at 0 K; the search lets the outer 3 to 4 Å of each crystal mix, which for a reactive metal can take up most or all of the contact, as that may be only 11 Å thick", "the search is short and can miss the lowest arrangement, and the barriers have no image lowering or band bending", "the k-mesh is shifted to leave out the zone's centre, so states at a band's very edge aren't sampled; a negative barrier means that the Fermi level lies in the band, and its size is rough", "VASP supplied the band edges' small steps from the k-mesh to the true extrema, and the spin–orbit shift", "in choosing the cells, any more or less O than a stoichiometric face has was priced at whichever end of the semiconductor's range of chemical potentials favours it least", "the search could add or remove outer atoms, so the element that meets the contact needn't be the one that usually ends this face"], "caution": "Some of these results are doubtful; see the notes after them.", "electron_barrier_eV": -0.08, "hole_barrier_eV": 2.58, "hse06_band_gap_eV": 2.5, "interface_energy_J_per_m2": -1.79, "interface_energy_with_no_reservoir_J_per_m2": -0.18, "values_are": "means over the cells", "cells_without_a_result": 0, "barrier_standard_error_eV": 0.27, "barrier_standard_error_is": "from the 0.27 eV by which such a contact's cells usually scatter", "chemical_potentials_against_the_elements_eV": {"Zn": -1.64, "O": -1.64, "Y": -0.3, "Co": -0.06}, "cells": [{"contact_face": "(0001)", "contact_strains_percent": [-0.1, -0.1], "area_angstrom2": 63.6, "formula": "Co48O62Y14Zn55", "electron_barrier_eV": -0.08, "hole_barrier_eV": 2.58, "interface_energy_J_per_m2": -1.79, "rough_electron_barrier_at_the_opposite_face_eV": -0.69, "depth_of_the_deepest_atom_whose_bonding_differs_from_the_bulks_angstrom": 5.1, "k_mesh": [4, 4, 1], "largest_force_eV_per_angstrom": 0.118, "relaxation_settled": true, "thickest_mixed_layer_angstrom": 1.4, "contact_atoms": 62, "contact_atoms_over_3.6_angstrom_from_the_semiconductors": 39, "structure_from_the_learned_potential": {"lattice_angstrom": [[-1.619, 8.415, 0.0], [-6.478, -5.61, 0.0], [2.244, 3.943, 35.223]], "species": ["Co", "Co", "Co", "Co", "Co", "Co", "Co", "Co", "Co", "Y", "Y", "Y", "Co", "Co", "Co", "Co", "O", "O", "O", "O", "O", "O", "O", "Y", "Zn", "Zn", "Zn", "Zn", "Zn", "Zn", "O", "O", "O", "O", "O", "O", "O", "Zn", "Zn", "Zn", "Zn", "Zn", "Zn", "Zn", "O", "O", "O", "O", "O", "O", "O", "Zn", "Zn", "Zn", "Zn", "Zn", "Zn", "Zn", "O", "O", "O", "O", "O", "O", "O", "Zn", "Zn", "Zn", "Zn", "Zn", "Zn", "Zn", "O", "O", "O", "O", "O", "O", "O", "Zn", "Zn", "Zn", "Zn", "Zn", "Zn", "Zn", "O", "O", "O", "O", "O", "O", "O", "Zn", "Zn", "Zn", "Zn", "Zn", "Zn", "Zn", "O", "O", "O", "O", "O", "O", "O", "Zn", "Zn", "Zn", "Zn", "Zn", "Zn", "Zn", "Zn", "Zn", "Zn", "Zn", "O", "O", "O", "O", "O", "O", "O", "Zn", "Zn", "Zn", "Y", "Y", "O", "O", "O", "O", "O", "O", "Co", "Co", "Co", "Y", "Co", "Y", "Co", "Co", "Co", "Co", "Co", "Co", "Co", "Co", "Co", "Co", "Co", "Co", "Co", "Y", "Y", "Y", "Co", "Co", "Co", "Co", "Co", "Co", "Co", "Co", "Co", "Co", "Co", "Co", "Co", "Co", "Co", "Y", "Y", "Y", "Co", "Co", "Co"], "cartesian_positions_angstrom": [[-7.094, 0.817, -14.732], [-4.653, 1.278, -14.499], [-3.065, -0.605, -14.644], [-6.268, 3.172, -14.481], [-3.916, -2.907, -14.619], [-3.002, 5.905, -14.457], [-2.238, 1.692, -14.551], [-6.305, -3.384, -14.558], [-1.474, 4.088, -14.405], [-5.639, -0.768, -12.985], [-0.357, -0.227, -12.989], [-4.033, 3.474, -12.894], [-2.841, -1.996, -12.792], [-3.017, 0.497, -12.672], [-1.217, 2.507, -12.662], [-4.992, -3.411, -12.645], [-3.555, 5.743, -11.086], [-6.264, 0.062, -10.952], [-4.738, 2.945, -10.795], [-1.604, 8.189, -10.759], [-3.28, 0.097, -10.772], [-4.982, -2.734, -10.811], [-1.606, 2.733, -10.775], [-1.684, 4.838, -10.418], [-6.301, 1.922, -10.22], [-6.474, -3.906, -10.22], [-1.733, -0.887, -10.123], [-5.015, 4.77, -10.101], [-3.257, 1.895, -10.056], [-4.79, -0.918, -10.031], [-1.63, 4.701, -8.232], [-6.444, 1.861, -8.243], [-6.478, -3.769, -8.241], [-1.633, -0.954, -8.184], [-4.871, 4.691, -8.168], [-3.228, 1.879, -8.121], [-4.853, -0.938, -8.117], [-8.076, 2.781, -7.55], [-1.581, 2.806, -7.526], [-6.479, 0.026, -7.499], [-4.9, -2.828, -7.491], [-4.866, 2.812, -7.496], [-3.224, 0.007, -7.46], [-3.258, 5.607, -7.476], [-4.868, -2.807, -5.547], [-6.483, 0.005, -5.559], [-3.235, 0.002, -5.523], [-4.862, 2.81, -5.549], [0.003, -0.005, -5.589], [-1.61, 2.811, -5.574], [-3.237, 5.607, -5.544], [-6.485, -3.754, -4.89], [-1.615, 4.669, -4.885], [-4.864, -0.936, -4.887], [-6.482, 1.875, -4.887], [-1.607, -0.932, -4.886], [-3.234, 1.883, -4.891], [-4.866, 4.677, -4.884], [-6.478, -3.74, -2.929], [-1.619, 4.675, -2.929], [-4.858, -0.935, -2.929], [-6.478, 1.87, -2.929], [-1.619, -0.935, -2.929], [-3.239, 1.87, -2.929], [-4.858, 4.675, -2.929], [-4.858, -2.805, -2.296], [-6.478, 0.0, -2.296], [-3.239, 0.0, -2.296], [-4.858, 2.805, -2.296], [0.0, 0.0, -2.296], [-1.619, 2.805, -2.296], [-3.239, 5.61, -2.296], [-4.858, -2.805, -0.316], [-6.478, 0.0, -0.316], [-3.239, 0.0, -0.316], [-4.858, 2.805, -0.316], [0.0, 0.0, -0.316], [-1.619, 2.805, -0.316], [-3.239, 5.61, -0.316], [-6.478, -3.74, 0.316], [-1.619, 4.675, 0.316], [-4.858, -0.935, 0.316], [-6.478, 1.87, 0.316], [-1.619, -0.935, 0.316], [-3.239, 1.87, 0.316], [-4.858, 4.675, 0.316], [-6.478, -3.74, 2.296], [-1.619, 4.675, 2.296], [-4.858, -0.935, 2.296], [-6.478, 1.87, 2.296], [-1.619, -0.935, 2.296], [-3.239, 1.87, 2.296], [-4.858, 4.675, 2.296], [-4.858, -2.805, 2.929], [-6.478, 0.0, 2.929], [-3.239, 0.0, 2.929], [-4.858, 2.805, 2.929], [0.0, 0.0, 2.929], [-1.619, 2.805, 2.929], [-3.239, 5.61, 2.929], [-4.844, -2.784, 4.936], [-6.485, -0.038, 4.93], [-3.287, 0.011, 4.891], [-4.858, 2.87, 4.926], [-0.009, -0.033, 4.923], [-1.616, 2.754, 4.912], [-3.196, 5.63, 4.927], [-6.449, -3.759, 5.46], [-1.621, 4.616, 5.526], [-4.857, -0.926, 5.625], [-6.452, 1.843, 5.44], [-1.671, -0.895, 5.574], [-3.267, 1.862, 5.508], [-4.825, 4.747, 5.519], [-4.908, 3.043, 8.008], [-7.758, 2.824, 8.137], [-2.037, -1.12, 7.93], [-6.727, -0.017, 8.137], [-3.335, 1.974, 7.487], [-6.361, -3.864, 7.467], [-4.783, 4.898, 7.592], [-1.55, 4.312, 7.524], [-6.248, 1.792, 7.432], [-4.983, -0.94, 7.612], [-0.35, -1.548, 8.935], [-3.05, 4.968, 8.521], [-1.567, 2.419, 8.132], [-4.892, -2.761, 8.276], [-4.038, 0.548, 9.047], [-1.462, 6.572, 11.086], [-2.008, 1.47, 10.033], [-2.793, 4.806, 10.379], [-5.385, -3.525, 10.096], [-4.848, 2.563, 10.028], [-3.155, -1.301, 9.988], [-5.987, -0.052, 10.11], [-0.388, 1.391, 11.148], [-6.147, 3.586, 11.206], [-2.321, -0.057, 11.285], [-3.08, 2.942, 11.463], [-2.357, -2.491, 11.379], [-5.049, -1.734, 11.403], [-5.392, 1.296, 11.42], [-3.294, -3.672, 13.074], [-3.986, 0.546, 13.08], [-2.469, 5.204, 13.338], [-5.678, -4.185, 13.213], [-1.547, 0.977, 13.235], [-6.414, 0.083, 13.321], [-0.78, 3.323, 13.141], [-2.423, -1.283, 13.324], [-5.65, 2.454, 13.332], [-2.842, 0.187, 15.086], [-4.173, -4.425, 15.077], [-1.014, 4.523, 15.044], [-3.225, 2.872, 15.085], [-4.84, -1.787, 15.072], [0.023, -0.874, 14.989], [-0.557, 2.118, 15.071], [-2.346, -2.896, 15.051], [-5.164, 0.922, 15.065], [-1.582, 1.005, 16.936], [-3.224, -3.663, 17.08], [-6.464, 0.091, 16.92], [-0.791, 3.342, 17.071], [-2.395, -1.336, 16.809], [-5.657, 2.411, 16.818], [-4.043, 0.548, 17.071], [-5.651, -4.145, 16.842], [-2.42, 5.231, 16.806], [-2.641, -0.131, 18.791], [-4.411, -4.758, 18.827], [-1.248, 4.867, 18.783], [-3.179, 2.836, 18.747], [-4.892, -1.746, 18.752], [0.006, -0.86, 18.703], [-0.308, 1.831, 18.831], [-2.02, -2.6, 18.828], [-5.466, 1.236, 18.84]]}, "structure_relaxed_in_r2scan": {"lattice_angstrom": [[-1.619, 8.415, 0.0], [-6.478, -5.61, 0.0], [2.216, 4.077, 35.933]], "species": ["Co", "Co", "Co", "Co", "Co", "Co", "Co", "Co", "Co", "Y", "Y", "Y", "Co", "Co", "Co", "Co", "O", "O", "O", "O", "O", "O", "O", "Y", "Zn", "Zn", "Zn", "Zn", "Zn", "Zn", "O", "O", "O", "O", "O", "O", "O", "Zn", "Zn", "Zn", "Zn", "Zn", "Zn", "Zn", "O", "O", "O", "O", "O", "O", "O", "Zn", "Zn", "Zn", "Zn", "Zn", "Zn", "Zn", "O", "O", "O", "O", "O", "O", "O", "Zn", "Zn", "Zn", "Zn", "Zn", "Zn", "Zn", "O", "O", "O", "O", "O", "O", "O", "Zn", "Zn", "Zn", "Zn", "Zn", "Zn", "Zn", "O", "O", "O", "O", "O", "O", "O", "Zn", "Zn", "Zn", "Zn", "Zn", "Zn", "Zn", "O", "O", "O", "O", "O", "O", "O", "Zn", "Zn", "Zn", "Zn", "Zn", "Zn", "Zn", "Zn", "Zn", "Zn", "Zn", "O", "O", "O", "O", "O", "O", "O", "Zn", "Zn", "Zn", "Y", "Y", "O", "O", "O", "O", "O", "O", "Co", "Co", "Co", "Y", "Co", "Y", "Co", "Co", "Co", "Co", "Co", "Co", "Co", "Co", "Co", "Co", "Co", "Co", "Co", "Y", "Y", "Y", "Co", "Co", "Co", "Co", "Co", "Co", "Co", "Co", "Co", "Co", "Co", "Co", "Co", "Co", "Co", "Y", "Y", "Y", "Co", "Co", "Co"], "cartesian_positions_angstrom": [[-7.037, 0.875, -14.862], [-4.628, 1.251, -14.772], [-2.987, -0.687, -14.73], [-6.238, 3.088, -14.732], [-3.851, -2.978, -14.707], [-2.933, 5.856, -14.727], [-2.235, 1.622, -14.696], [-6.259, -3.42, -14.67], [-1.478, 4.056, -14.634], [-5.672, -0.676, -13.048], [-0.287, -0.238, -13.026], [-4.089, 3.357, -12.956], [-2.748, -2.088, -12.834], [-3.016, 0.437, -12.716], [-1.206, 2.549, -12.851], [-4.96, -3.371, -12.717], [-3.512, 5.748, -11.037], [-6.258, 0.058, -10.99], [-4.752, 2.927, -10.854], [-1.599, 8.238, -10.814], [-3.282, 0.084, -10.816], [-4.972, -2.757, -10.81], [-1.647, 2.742, -10.855], [-1.664, 4.815, -10.389], [-6.316, 1.923, -10.237], [-6.51, -3.857, -10.236], [-1.712, -0.869, -10.133], [-4.994, 4.759, -10.12], [-3.257, 1.888, -10.074], [-4.786, -0.938, -10.055], [-1.623, 4.696, -8.221], [-6.452, 1.857, -8.266], [-6.489, -3.762, -8.254], [-1.629, -0.95, -8.195], [-4.865, 4.682, -8.184], [-3.233, 1.877, -8.142], [-4.857, -0.937, -8.136], [-8.076, 2.788, -7.561], [-1.59, 2.8, -7.517], [-6.471, 0.028, -7.494], [-4.895, -2.83, -7.512], [-4.87, 2.808, -7.508], [-3.226, 0.003, -7.475], [-3.261, 5.611, -7.48], [-4.869, -2.807, -5.555], [-6.483, 0.008, -5.55], [-3.237, 0.003, -5.528], [-4.864, 2.809, -5.553], [0.003, -0.002, -5.591], [-1.614, 2.81, -5.563], [-3.241, 5.61, -5.54], [-6.483, -3.752, -4.899], [-1.618, 4.673, -4.893], [-4.862, -0.938, -4.897], [-6.483, 1.879, -4.895], [-1.608, -0.928, -4.896], [-3.239, 1.881, -4.899], [-4.869, 4.678, -4.895], [-6.478, -3.74, -2.929], [-1.619, 4.675, -2.929], [-4.858, -0.935, -2.929], [-6.478, 1.87, -2.929], [-1.619, -0.935, -2.929], [-3.239, 1.87, -2.929], [-4.858, 4.675, -2.929], [-4.858, -2.805, -2.296], [-6.478, 0.0, -2.296], [-3.239, 0.0, -2.296], [-4.858, 2.805, -2.296], [0.0, 0.0, -2.296], [-1.619, 2.805, -2.296], [-3.239, 5.61, -2.296], [-4.858, -2.805, -0.316], [-6.478, 0.0, -0.316], [-3.239, 0.0, -0.316], [-4.858, 2.805, -0.316], [0.0, 0.0, -0.316], [-1.619, 2.805, -0.316], [-3.239, 5.61, -0.316], [-6.478, -3.74, 0.316], [-1.619, 4.675, 0.316], [-4.858, -0.935, 0.316], [-6.478, 1.87, 0.316], [-1.619, -0.935, 0.316], [-3.239, 1.87, 0.316], [-4.858, 4.675, 0.316], [-6.478, -3.74, 2.296], [-1.619, 4.675, 2.296], [-4.858, -0.935, 2.296], [-6.478, 1.87, 2.296], [-1.619, -0.935, 2.296], [-3.239, 1.87, 2.296], [-4.858, 4.675, 2.296], [-4.858, -2.805, 2.929], [-6.478, 0.0, 2.929], [-3.239, 0.0, 2.929], [-4.858, 2.805, 2.929], [0.0, 0.0, 2.929], [-1.619, 2.805, 2.929], [-3.239, 5.61, 2.929], [-4.837, -2.778, 4.92], [-6.485, -0.045, 4.912], [-3.267, 0.005, 4.901], [-4.856, 2.886, 4.904], [-0.018, -0.04, 4.917], [-1.632, 2.765, 4.889], [-3.195, 5.657, 4.928], [-6.459, -3.745, 5.425], [-1.632, 4.626, 5.523], [-4.849, -0.92, 5.628], [-6.439, 1.842, 5.41], [-1.672, -0.887, 5.711], [-3.272, 1.861, 5.524], [-4.815, 4.761, 5.53], [-5.0, 3.072, 8.053], [-7.957, 2.703, 7.836], [-2.118, -1.206, 8.118], [-6.765, -0.018, 8.145], [-3.383, 2.035, 7.472], [-6.387, -3.881, 7.409], [-4.788, 4.916, 7.592], [-1.551, 4.288, 7.501], [-6.277, 1.792, 7.397], [-5.022, -0.942, 7.592], [-0.323, -1.581, 8.969], [-3.043, 4.888, 8.51], [-1.577, 2.392, 8.141], [-4.951, -2.777, 8.246], [-4.083, 0.583, 8.992], [-1.428, 6.472, 11.08], [-2.008, 1.543, 9.952], [-2.815, 4.809, 10.376], [-5.372, -3.531, 10.044], [-4.825, 2.556, 10.022], [-3.18, -1.28, 9.879], [-6.033, -0.077, 10.102], [-0.432, 1.32, 11.2], [-6.096, 3.561, 11.269], [-2.528, -0.065, 11.433], [-3.02, 2.943, 11.413], [-2.423, -2.476, 11.463], [-5.123, -1.761, 11.308], [-5.227, 1.205, 11.55], [-3.236, -3.661, 13.298], [-3.932, 0.567, 13.332], [-2.48, 5.104, 13.511], [-5.656, -4.196, 13.287], [-1.497, 1.017, 13.339], [-6.408, -0.01, 13.485], [-0.772, 3.398, 13.302], [-2.42, -1.337, 13.436], [-5.639, 2.443, 13.39], [-2.629, 0.124, 15.322], [-4.335, -4.539, 15.313], [-1.01, 4.834, 15.389], [-3.175, 2.929, 15.321], [-4.816, -1.763, 15.242], [0.047, -0.835, 15.288], [-0.433, 1.963, 15.299], [-2.124, -2.655, 15.397], [-5.315, 1.055, 15.316], [-1.527, 1.098, 17.279], [-3.248, -3.656, 17.276], [-6.412, 0.146, 17.279], [-0.75, 3.411, 17.269], [-2.4, -1.236, 17.267], [-5.633, 2.406, 17.294], [-3.967, 0.612, 17.277], [-5.622, -4.095, 17.26], [-2.405, 5.25, 17.317], [-2.622, 0.271, 19.22], [-4.383, -4.709, 19.226], [-0.959, 4.771, 19.21], [-3.232, 2.979, 19.242], [-4.78, -1.742, 19.197], [-0.013, -0.837, 19.266], [-0.546, 1.989, 19.249], [-2.13, -2.658, 19.11], [-5.364, 1.066, 19.284]]}}], "notes_on_the_results": {"notes": ["in cell 1 one or more of the contact's atoms have at least four O neighbours, as in their oxide, which the mixed layer's thickness can miss; the barrier is that of this reacted interface", "in cell 1 the two interfaces together hold much more O than the semiconductor's formula gives, as the search could add and remove atoms; a real contact with less O to draw on could have another barrier", "at electron barriers under 0.37 eV the Fermi level is inside r²SCAN's own conduction band, whose electrons may hold the barrier up", "a negative interface energy may mean that the two crystals gain by reacting, or may come from where a free chemical potential was put in its range. The barrier is that of the arrangements found, and another search could give a different one", "the search could add or remove atoms at the chemical potentials given, as if from a reservoir, and the interface energy includes what that gained; had the two crystals been their only source, with pure elements left over, the same cells would give −0.18 J/m², or less if those elements reacted in turn", "the learned potential has no spin; in r²SCAN the moments were started parallel, and some may have turned over; no other start was tried, though another order may lie lower, and the real crystal may be antiferromagnetic or nonmagnetic"]}, "run_times": ["structure search with the learned potential PET-MAD (179 atoms): 823 s on 16 vCPUs (AMD EPYC).", "r²SCAN relaxation in our DFT code (179 atoms): 3,607 s on 16 vCPUs (Intel Xeon).", "r²SCAN single point in our DFT code (179 atoms): 4,373 s on 60 vCPUs (Intel Xeon).", "r²SCAN relaxation of the bulk contact, strained and unstrained, in our DFT code (6 atoms): 260 s on 4 vCPUs (AMD EPYC)."]}